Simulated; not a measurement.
{"material": "amorphous SiO₂/largely crystalline HfO₂ with an oxide layer of 75% Eu and 25% U", "family": "dipole layers between amorphous silica and largely crystalline hafnia", "design": {"dopant": "Eu", "codopant": "U", "share": 25}, "added_cations_1e14_per_cm2": {"Eu": 5.44, "U": 1.81}, "method": "Learned potentials made this structure. NEP89 quenched the two films, and PET-MAD relaxed them, and then, with every mass set to 25 u, melted the middle of the stack at 5000 K, held it at 3200 K for 4.5 ps, cooled it to 1400 K in 9 ps and then to 100 K, and relaxed it. r²SCAN in VASP at 420 eV (PAW, Γ point, dipole correction) then relaxed it for up to 12 steps, towards 0.12 eV/Å. Atoms tagged 0 stayed where the potentials put them, and those tagged 2 moved as one body. A threshold shift is the vacuum step of a blank, which is the same stack with a layer of HfO₂, less this stack's. The learned potential is poor for open 4f shells, so it melted Y in place of Eu, and only the DFT relaxation tells the two apart. There Eu is trivalent, with its 4f electrons held in the core, so their levels are left out of the gap. Our DFT code has no PAW file of Eu, Gd or Yb with 4f in the core, so VASP calculated these cells. The undoped ones are our DFT code's.", "check_against_measurements": "This method missed its check: for six elements, differences between mean shifts were 0.32 V off, where 0.25 was allowed and predicting no change gives 0.44. That supports a large change's direction, and not its size. The other quantities are unchecked. No measured shift was compared for Eu. No measured shift was compared for U.", "limits": "There is no silicon channel, gate metal or fixed charge, and the layer was put at the interface by hand. The potentials have no explicit long-range electrostatics. PET-MAD's energies favour large dipoles more than r²SCAN's do, so it probably exaggerates differences between layers. The slab's free faces can set its gap. The melt's height is fixed by an assumed volume for each oxide, which the added thickness mostly repeats.", "note": "This is one small glass. Its step scatters from glass to glass by 0.6 to 1.2 V, depending on the layer, so only the mean of many is a prediction. A state's shares are of its weight inside VASP's PAW spheres, and another division would give other shares.", "zero_of_the_shifts": "The blank only adds HfO₂ to HfO₂, which should shift nothing, yet its vacuum step lies 0.26 ± 0.05 V from that of the stack with no layer, for an unknown cause. So the zero of these shifts is unsure by about that much, and those from the blank were mostly more negative than the measured ones.", "threshold_shift_of_all_cells_V": {"mean": -0.337, "standard_error": 0.071, "cells": 123, "mean_from_the_stack_with_no_layer": -0.099}, "r2SCAN": {"vacuum_step_hafnia_less_silica_eV": 0.792, "slab_gap_eV": 0.985, "highest_filled_state_shares": {"Si": 0.0, "O": 0.92, "Hf": 0.08, "Eu": 0.0, "U": 0.0}, "lowest_empty_state_shares": {"Si": 0.0, "O": 0.01, "Hf": 0.0, "Eu": 0.0, "U": 0.99}, "threshold_shift_V": -2.266, "largest_force_left_eV_per_angstrom": 0.19, "dopants": {"Eu": {"effective_coordination_number": 5.78, "oxygen_bond_angstrom": 2.334, "share_of_its_oxygens_on_Si": 0.34, "share_of_its_oxygens_on_Hf": 0.72}, "U": {"effective_coordination_number": 4.92, "oxygen_bond_angstrom": 2.018, "share_of_its_oxygens_on_Si": 0.09, "share_of_its_oxygens_on_Hf": 0.55}}, "Si_O_Si_bridges": 41, "oxygens_on_one_Si": 13, "O_O_bonds": 0}, "structure_from_the_learned_potentials": {"cell_angstrom": [10.5, 10.5, 29.0], "elements": "Si Si O O O O O Si O O Si O O O Si O O O Si O O Si Si O O O O Si O O O O Si O Si O Si O Si O O O O O Si O Si Si Si O O Si Si O O O O O O Si O O O O O Si O Si Si O Si O O O O Hf O Hf Hf Hf O O O O O O Hf Hf Hf O O O Hf Hf Hf O O O O O Hf O O O O Hf Hf O O Hf O Hf O O O Hf Hf O O O Hf Hf O O Hf O Hf Hf O Hf O Hf O O O O O O O O O O O O O Eu O O O Eu O Eu O O O O Eu Eu U O O O O U Eu O O", "tags": "00011101010000001100100100011011000111101101111110000000010110110001011022212212211211211212211211212222111122221212121212111122212211111111222211111111111111111111111", "positions_angstrom": [[7.484, 8.54, 6.041], [7.099, 0.85, 6.03], [1.597, 6.34, 5.699], [8.217, 1.302, 13.277], [8.066, 4.086, 14.422], [8.643, 9.697, 11.198], [4.735, 9.194, 8.708], [1.676, 7.574, 10.824], [6.748, 2.186, 5.164], [0.589, 0.3, 10.553], [2.865, 2.581, 6.166], [6.34, 3.605, 7.274], [8.898, 7.745, 6.088], [1.711, 3.65, 5.73], [1.023, 4.974, 6.341], [5.766, 0.5, 6.93], [5.65, 4.712, 15.546], [7.719, 6.023, 11.601], [5.43, 6.338, 5.805], [4.28, 2.982, 5.526], [6.267, 5.356, 9.658], [6.027, 9.98, 8.18], [9.657, 0.68, 7.86], [9.749, 4.873, 12.578], [5.428, 6.012, 7.42], [2.886, 7.628, 7.656], [1.308, 4.886, 7.943], [6.712, 3.505, 15.126], [1.528, 6.176, 10.058], [9.919, 5.189, 6.149], [6.684, 0.048, 9.577], [9.661, 5.002, 9.87], [6.574, 5.019, 8.057], [10.076, 2.051, 8.654], [5.82, 3.424, 5.733], [1.956, 2.434, 10.024], [7.043, 9.565, 10.871], [9.292, 9.844, 15.441], [4.34, 4.527, 16.489], [6.456, 7.503, 5.375], [5.862, 2.519, 14.136], [10.395, 2.526, 11.501], [7.07, 8.876, 7.59], [3.027, 5.501, 16.346], [6.339, 6.512, 10.883], [5.024, 6.627, 11.869], [8.768, 4.794, 11.274], [3.894, 7.511, 12.772], [9.995, 9.605, 10.347], [3.097, 2.569, 7.766], [2.08, 8.963, 5.57], [1.762, 10.338, 6.4], [2.645, 7.499, 6.051], [8.332, 1.097, 7.05], [2.472, 10.2, 7.844], [7.482, 9.965, 5.23], [10.321, 6.966, 8.1], [2.579, 8.671, 10.039], [4.007, 6.961, 5.362], [0.394, 5.717, 9.039], [2.365, 7.181, 12.201], [2.395, 1.121, 5.646], [9.519, 9.87, 8.815], [4.725, 2.577, 10.012], [0.201, 0.15, 6.73], [9.241, 6.435, 6.978], [7.943, 5.784, 7.67], [0.412, 1.891, 10.152], [3.154, 8.936, 8.578], [0.19, 8.237, 10.845], [3.362, 2.537, 9.318], [5.884, 4.93, 5.077], [5.718, 4.219, 21.906], [5.72, 7.72, 21.9], [8.246, 0.726, 22.1], [0.365, 7.573, 19.759], [8.243, 7.724, 22.097], [4.462, 0.719, 23.484], [5.489, 0.684, 19.819], [9.711, 4.222, 23.495], [2.992, 7.716, 22.09], [9.668, 4.051, 17.783], [7.162, 4.27, 18.431], [0.471, 0.732, 21.902], [1.682, 5.995, 20.277], [9.674, 5.818, 19.816], [4.463, 4.217, 23.489], [8.188, 2.421, 18.418], [2.764, 9.333, 18.495], [5.751, 2.471, 23.863], [3.658, 0.45, 14.919], [0.467, 4.22, 21.912], [9.712, 7.723, 23.484], [9.41, 2.834, 13.25], [0.265, 3.987, 19.774], [3.312, 2.465, 23.918], [1.536, 9.244, 20.057], [1.748, 2.564, 20.196], [0.503, 9.474, 23.846], [4.007, 7.78, 18.196], [1.88, 9.47, 22.379], [0.469, 7.718, 21.902], [2.996, 0.723, 22.093], [3.313, 9.467, 23.904], [6.799, 9.502, 20.254], [0.268, 0.554, 16.19], [5.666, 4.264, 19.819], [6.978, 6.079, 20.211], [8.562, 5.978, 23.917], [9.715, 0.724, 23.487], [5.722, 0.73, 21.904], [1.876, 2.47, 22.392], [6.64, 0.754, 18.161], [5.751, 9.471, 23.851], [3.794, 0.606, 18.1], [7.128, 5.972, 22.389], [2.786, 2.41, 18.482], [8.243, 4.223, 22.109], [6.598, 9.984, 15.594], [3.313, 5.972, 23.915], [5.507, 7.853, 19.798], [7.13, 9.474, 22.387], [4.42, 6.022, 20.159], [1.539, 7.345, 18.071], [7.812, 9.888, 14.054], [6.874, 2.43, 20.207], [4.46, 7.717, 23.479], [1.875, 5.967, 22.391], [8.564, 9.473, 23.915], [3.021, 6.003, 18.688], [0.502, 5.974, 23.863], [7.127, 2.474, 22.394], [4.462, 2.606, 19.657], [1.591, 9.631, 16.794], [4.28, 9.514, 20.004], [8.072, 8.04, 13.631], [6.722, 7.7, 18.152], [4.017, 9.104, 12.475], [9.31, 8.069, 18.568], [1.318, 1.963, 17.185], [8.564, 2.472, 23.923], [5.751, 5.971, 23.856], [0.503, 2.469, 23.866], [2.992, 4.219, 22.106], [9.449, 2.6, 19.907], [6.212, 1.992, 12.054], [3.866, 2.973, 16.593], [9.325, 0.861, 17.573], [6.435, 10.248, 12.193], [8.94, 6.23, 14.248], [7.065, 2.586, 16.406], [2.007, 7.426, 15.64], [3.929, 1.416, 12.305], [1.416, 9.732, 13.996], [0.439, 6.011, 15.212], [4.687, 4.867, 18.048], [7.947, 9.563, 17.41], [5.28, 1.147, 16.238], [8.176, 6.146, 18.34], [3.743, 7.263, 14.332], [7.903, 3.42, 11.465], [6.642, 8.054, 10.432], [0.125, 2.291, 14.79], [2.815, 0.203, 13.192], [0.772, 4.053, 16.319], [1.838, 4.294, 18.303], [8.367, 6.354, 16.445]]}, "structure_after_r2SCAN": {"cell_angstrom": [10.5, 10.5, 29.0], "elements": "Si Si O O O O O Si O O Si O O O Si O O O Si O O Si Si O O O O Si O O O O Si O Si O Si O Si O O O O O Si O Si Si Si O O Si Si O O O O O O Si O O O O O Si O Si Si O Si O O O O Hf O Hf Hf Hf O O O O O O Hf Hf Hf O O O Hf Hf Hf O O O O O Hf O O O O Hf Hf O O Hf O Hf O O O Hf Hf O O O Hf Hf O O Hf O Hf Hf O Hf O Hf O O O O O O O O O O O O O Eu O O O Eu O Eu O O O O Eu Eu U O O O O U Eu O O", "tags": "00011101010000001100100100011011000111101101111110000000010110110001011022212212211211211212211211212222111122221212121212111122212211111111222211111111111111111111111", "positions_angstrom": [[7.484, 8.54, 6.041], [7.099, 0.85, 6.03], [1.597, 6.34, 5.699], [8.018, 1.533, 13.17], [7.888, 4.331, 14.093], [8.677, 9.862, 11.165], [4.735, 9.194, 8.708], [1.693, 7.568, 10.862], [6.748, 2.186, 5.164], [0.686, 0.335, 10.524], [2.865, 2.581, 6.166], [6.34, 3.605, 7.274], [8.898, 7.745, 6.088], [1.711, 3.65, 5.73], [1.023, 4.974, 6.341], [5.766, 0.5, 6.93], [5.48, 5.02, 15.218], [7.851, 6.17, 11.477], [5.43, 6.338, 5.805], [4.28, 2.982, 5.526], [6.313, 5.429, 9.636], [6.027, 9.98, 8.18], [9.657, 0.68, 7.86], [9.808, 4.926, 12.418], [5.428, 6.012, 7.42], [2.886, 7.628, 7.656], [1.308, 4.886, 7.943], [6.521, 3.802, 14.809], [1.519, 6.199, 10.058], [9.919, 5.189, 6.149], [6.697, 0.122, 9.523], [9.686, 4.982, 9.749], [6.574, 5.019, 8.057], [10.076, 2.051, 8.654], [5.82, 3.424, 5.733], [1.898, 2.605, 10.006], [7.072, 9.663, 10.854], [9.222, 10.133, 15.216], [4.164, 4.847, 16.155], [6.456, 7.503, 5.375], [5.629, 2.829, 13.833], [10.302, 2.481, 11.475], [7.07, 8.876, 7.59], [2.866, 5.835, 16.022], [6.422, 6.608, 10.819], [5.134, 6.644, 11.82], [8.806, 4.87, 11.141], [4.024, 7.578, 12.674], [10.047, 9.65, 10.365], [3.097, 2.569, 7.766], [2.08, 8.963, 5.57], [1.762, 10.338, 6.4], [2.645, 7.499, 6.051], [8.332, 1.097, 7.05], [2.472, 10.2, 7.844], [7.482, 9.965, 5.23], [10.321, 6.966, 8.1], [2.532, 8.681, 10.02], [4.007, 6.961, 5.362], [0.419, 5.733, 9.018], [2.489, 7.124, 12.162], [2.395, 1.121, 5.646], [9.574, 9.87, 8.82], [4.687, 3.07, 9.92], [0.201, 0.15, 6.73], [9.241, 6.435, 6.978], [7.943, 5.784, 7.67], [0.404, 1.937, 10.137], [3.154, 8.936, 8.578], [0.214, 8.278, 10.918], [3.307, 2.771, 9.316], [5.884, 4.93, 5.077], [5.635, 4.576, 21.547], [5.638, 8.076, 21.54], [8.163, 1.082, 21.741], [0.282, 7.924, 19.448], [8.16, 8.081, 21.738], [4.379, 1.076, 23.124], [5.316, 1.048, 19.51], [9.628, 4.578, 23.136], [2.909, 8.073, 21.731], [9.556, 4.563, 17.471], [6.992, 4.604, 18.054], [0.388, 1.089, 21.543], [1.595, 6.377, 19.926], [9.583, 6.18, 19.542], [4.38, 4.574, 23.13], [7.971, 2.771, 18.127], [2.663, 9.676, 18.186], [5.669, 2.828, 23.504], [3.475, 0.708, 14.361], [0.384, 4.576, 21.553], [9.629, 8.079, 23.125], [9.269, 2.991, 13.138], [0.149, 4.342, 19.458], [3.229, 2.822, 23.559], [1.43, 9.602, 19.718], [1.625, 2.929, 19.878], [0.42, 9.831, 23.487], [3.915, 8.13, 17.857], [1.797, 9.827, 22.02], [0.387, 8.075, 21.542], [2.913, 1.079, 21.734], [3.23, 9.824, 23.545], [6.715, 9.846, 19.823], [0.091, 0.927, 16.06], [5.544, 4.622, 19.483], [6.874, 6.366, 19.876], [8.479, 6.334, 23.558], [9.632, 1.08, 23.128], [5.64, 1.086, 21.545], [1.793, 2.826, 22.033], [6.439, 1.164, 17.863], [5.668, 9.827, 23.492], [3.641, 0.973, 17.804], [7.045, 6.329, 22.03], [2.671, 2.787, 18.203], [8.16, 4.579, 21.75], [6.439, 10.227, 15.396], [3.23, 6.329, 23.556], [5.404, 8.18, 19.466], [7.047, 9.831, 22.028], [4.322, 6.373, 19.799], [1.451, 7.738, 17.752], [7.696, 10.122, 13.922], [6.754, 2.793, 19.866], [4.378, 8.073, 23.12], [1.792, 6.323, 22.032], [8.482, 9.83, 23.556], [2.915, 6.371, 18.354], [0.419, 6.331, 23.504], [7.045, 2.83, 22.035], [4.341, 2.949, 19.368], [1.514, 10.043, 16.472], [4.178, 9.846, 19.66], [7.871, 8.315, 13.325], [6.616, 7.919, 17.856], [4.092, 9.119, 12.136], [9.225, 8.337, 18.233], [1.133, 2.316, 17.026], [8.481, 2.829, 23.564], [5.668, 6.328, 23.496], [0.421, 2.826, 23.507], [2.909, 4.575, 21.747], [9.313, 2.994, 19.523], [6.114, 2.174, 11.804], [3.612, 3.315, 16.209], [9.131, 1.215, 17.363], [6.394, 10.404, 12.09], [8.815, 6.51, 13.956], [6.903, 2.884, 16.074], [1.932, 7.862, 15.312], [3.863, 1.324, 11.705], [1.544, 9.49, 13.49], [0.338, 6.413, 14.889], [4.502, 5.127, 17.726], [7.75, 9.873, 17.3], [5.054, 1.422, 15.906], [8.13, 6.419, 18.025], [3.926, 7.559, 14.243], [7.888, 3.549, 11.259], [6.696, 8.157, 10.377], [-0.019, 2.51, 14.632], [2.755, 0.153, 12.65], [0.752, 4.441, 15.988], [1.736, 4.66, 18.018], [8.172, 6.629, 16.108]]}, "run_times": ["melt and quench of 2 cells with the learned potential PET-MAD, 64 runs (167 atoms): 3,577 to 6,317 s each on 4 vCPUs (AMD EPYC, Intel Xeon).", "r²SCAN relaxation in VASP, 128 runs (167 atoms): 1,064 to 16,756 s each on 16 vCPUs (AMD EPYC, Intel Xeon).", "HSE06 single point in VASP, 4 runs (167 atoms): 1,799 to 2,546 s each on 16 vCPUs (AMD EPYC)."]}